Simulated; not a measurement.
{"formula": "Li3Mn2FeO6", "space_group": "C2/m", "property": "effective masses", "method": {"name": "r²SCAN+U without spin–orbit coupling or phonons, as the bare bands' conductivity masses, averaged over each edge's carriers at 300 K", "program": "The DFT code and BoltzTraP2 26.3.1"}, "notes": ["A carrier's mass is the harmonic mean over directions.", "The distance to the next band is the least at one k-point, among the states within 0.1 eV of the edge.", "The moments are held in their order, which a real crystal may have lost at 300 K. Another order, even of nearly the same energy, can halve or double a heavy mass.", "Values are capped at 50 mₑ. A heavier mass is only rough, and the interpolation's noise can make it far too light.", "These masses can depend strongly on the U, and with the same U two codes differed by a quarter in one of our tests. Real carriers in such a crystal may hop as small polarons, which are left out.", "The remaining notes are on the crystal's structure and ground state.", "In our tests on oxides, the gap in r²SCAN with a U missed measured ones by 0.5 eV on average, and was about as often too wide as too narrow.", "r²SCAN+U can choose the wrong magnetic order, or give one to a crystal that really has none."], "caution": "Some of these results are doubtful; see the notes after them.", "values": {"electron_mass_mₑ": 3.2, "electron_masses_by_direction_mₑ": {"along b": 2.0, "at 5° from a": 2.6, "at 5° from the normal to the ab plane": 21}, "electron_density_of_states_mass_mₑ": 3.0, "effective_density_of_conduction_states_at_300_K_per_cm3": 1.3e+20, "distance_to_the_next_conduction_band_of_its_spin_eV": 0.04, "hole_mass_mₑ": 2.0, "hole_masses_by_direction_mₑ": {"along b": 0.77, "along a": 4.9, "normal to the ab plane": "over 50"}, "hole_density_of_states_mass_mₑ": 3.1, "effective_density_of_valence_states_at_300_K_per_cm3": 1.3e+20, "distance_to_the_next_valence_band_of_its_spin_eV": 0.16}, "structure": {"cell": {"a": 12.466, "b": 3.022, "c": 5.983, "beta": 104.14}, "sites": [["Li", "2a", 0, 0, 0], ["Li", "4i", 0.3301, 0, 0.6616], ["Mn", "4i", 0.3311, 0, 0.1686], ["Fe", "2c", 0, 0, 0.5], ["O", "4i", 0.1624, 0, 0.5892], ["O", "4i", 0.1748, 0, 0.079], ["O", "4i", 0.4897, 0, 0.2568]], "relaxed_in": "r²SCAN+U (U = 1.7 eV on Mn and 2.5 eV on Fe)", "starting_structure": "a calculated one from the Materials Project"}, "ground_state": {"method": "r²SCAN+U", "program": "dft", "energy_above_hull_meV_per_atom": 43, "magnetic_order": "antiferromagnetic"}, "notes_on_the_results": {"notes": ["Holes: 0.77 mₑ along b, 4.88 along a and 100 normal to the ab plane, with a harmonic mean of 1.99. Their density-of-states mass, with all bands and valleys, is 3.05 mₑ. At the edge's own wavevector, the next band of its spin lies 0.31 eV lower. Among the states within 0.1 eV of the edge, that vertical distance falls to about 0.16 eV.", "The gap of these bands, 0.92 eV, is well under HSE06's, 2.01, but HSE06 can overstate the gaps of such compounds, so either may be the nearer.", "The magnetic cell is twice as large as the crystal's primitive cell. That folds the bands, so the next band can be the same one, brought from another wavevector."], "on_the_method": {"known_error": "We have no test on magnets or on bands as narrow as its electrons', whose masses depend strongly on the functional and the U, and whose real carriers often hop as small polarons."}}, "run_times": {"this_property": ["r²SCAN+U single point with band energies, 5 runs (24 atoms, 192 k-points, spin-polarised): from 24 s (bands at 174 k-points) to 90 s (bands at 320 k-points) on 16 vCPUs, summing to 4.8 min.", "BoltzTraP2, band interpolation and Boltzmann transport (24 atoms, 10 bands, 386 irreducible k-points): 9 s on 4 vCPUs (AMD EPYC).", "Together these used 77 vCPU-minutes."]}}